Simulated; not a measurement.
{"formula": "Cu3InTiTe4", "space_group": "P2_1/m", "property": "effective masses", "method": {"name": "r²SCAN+rVV10 without spin–orbit coupling or phonons, as the bare bands' conductivity masses, averaged over each edge's carriers at 300 K", "program": "The DFT code and BoltzTraP2 26.3.1"}, "notes": ["A carrier's mass is the harmonic mean over directions.", "The distance to the next band is the least at one k-point, among the states within 0.1 eV of the edge.", "Coordinates of k are in the reciprocal axes of the conventional cell.", "The remaining notes are on the crystal's structure and ground state.", "r²SCAN+rVV10 puts Cu's and Ag's filled d levels too high, so such a compound's gap is typically 0.6 to 1.1 eV too narrow, and can close."], "caution": "Some of these results are doubtful; see the notes after them.", "values": {"electron_mass_mₑ": 0.63, "electron_masses_by_direction_mₑ": {"at 20° from [10−1]": 0.48, "at 10° from [101]": 0.7, "along b": 0.8}, "electron_density_of_states_mass_mₑ": 0.89, "effective_density_of_conduction_states_at_300_K_per_cm3": 2.1e+19, "conduction_bottom_at": "near k = (0.01, 0, −0.34)", "distance_to_the_next_conduction_band_eV": 0.13, "hole_mass_mₑ": 0.58, "hole_masses_by_direction_mₑ": {"along b": 0.33, "at 8° from a": 0.53, "at 8° from the normal to the ab plane": 3.5}, "hole_density_of_states_mass_mₑ": 1.1, "effective_density_of_valence_states_at_300_K_per_cm3": 3e+19, "valence_top_at": "near k = (0.4, 0, 0.25)", "distance_to_the_next_valence_band_eV": 0.05}, "structure": {"cell": {"a": 5.996, "b": 8.028, "c": 10.126, "beta": 105.12}, "sites": [["Cu", "2e", 0.1653, 0.25, 0.3146], ["Cu", "4f", 0.2123, 0.009, 0.4991], ["In", "2e", 0.7214, 0.25, 0.9084], ["Ti", "2e", 0.6513, 0.25, 0.2905], ["Te", "2e", 0.2944, 0.25, 0.0847], ["Te", "2e", 0.5326, 0.25, 0.5273], ["Te", "4f", 0.1049, 0.0146, 0.7305]], "relaxed_in": "r²SCAN+rVV10", "starting_structure": "a calculated one from the Open Quantum Materials Database"}, "ground_state": {"method": "r²SCAN+rVV10", "program": "dft", "energy_above_hull_meV_per_atom": 125, "magnetic_order": "none"}, "notes_on_the_results": {"notes": ["HSE06 puts the valence top near k = (0.43, 0, −0.62), so the holes' masses may differ from these.", "The gap of these bands, 0.53 eV, is well under HSE06's with spin–orbit coupling, 0.93, so their edges may be other states than the real ones, or have other shapes."], "on_the_method": {"known_error": "These bands' gap is far from HSE06's, which our tests don't cover, and a light band's mass can then be off by a factor of two or more."}}, "run_times": {"this_property": ["r²SCAN+rVV10 single point with band energies, 7 runs (18 atoms, 54 k-points): from 11 s (bands at 44 k-points) to 99 s (bands at 320 k-points) on 16 vCPUs, summing to 6.3 min.", "BoltzTraP2, band interpolation and Boltzmann transport (18 atoms, 7 bands, 674 irreducible k-points): 18 s on 4 vCPUs (Intel Xeon).", "Together these used 1.7 vCPU-hours."]}}